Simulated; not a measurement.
{"formula": "Mg3In2Sn", "space_group": "Cmmm", "property": "Bader charges", "method": {"name": "r²SCAN, with Bader's analysis of the density", "program": "our DFT code", "known_error": "In our tests on over 100 crystals, our DFT code's and VASP's mean charges of an element differed by 0.01 e in the median, and by about 0.3 e at most, in perchlorates, where our DFT code's match a calculation with all the electrons."}, "notes": ["A Bader charge is not an oxidation state: in a salt it's usually smaller, and in an alloy it also counts how the atoms share the space.", "Our own script averages the atoms' charges, and gives any maximum of the density on a bond between two like atoms of a non-metal or metalloid to those atoms.", "Electrons between the atoms, as in an electride, count as an atom's unless the density has a maximum there.", "The values leave out spin–orbit coupling."], "caution": "The crystal's structure or ground state is in some doubt; see the notes after the results.", "structure": {"cell": {"a": 5.315, "b": 15.973, "c": 3.298}, "sites": [["Mg", "2a", 0, 0, 0], ["Mg", "4i", 0, 0.3379, 0], ["In", "4j", 0, 0.173, 0.5], ["Sn", "2c", 0.5, 0, 0.5]], "relaxed_in": "r²SCAN", "starting_structure": "a calculated one from the Alexandria database"}, "values": {"mean_charges_e": {"Mg": 1.44, "In": -1.28, "Sn": -1.76}, "mean_basin_volumes_Å3": {"Mg": 8.1, "In": 37.1, "Sn": 41.4}}, "ground_state": {"method": "r²SCAN", "program": "our DFT code", "energy_above_hull_meV_per_atom": 96, "magnetic_order": "none"}, "notes_on_the_results": {"notes": ["The remaining notes are on the crystal's structure and ground state.", "Another structure of this formula, one from Alexandria in space group P4/mmm, lies 27 meV per atom below the crystal."]}, "run_times": {"this_property": ["Our DFT code, r²SCAN single point with Bader charges (6 atoms, 640 k-points): 21 s on 4 vCPUs (Intel Xeon)."]}}